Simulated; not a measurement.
{"formula": "U2H2BrCl3", "space_group": "P3m1", "property": "magnetic ground state among collinear orders", "method": {"name": "r²SCAN+rVV10", "program": "dft", "known_error": "On compounds of Ce, Yb and the actinides in our tests, it told rightly whether a magnet has a net moment or is an antiferromagnet in 29 of 41, and gave moments to 30 of 43 that have no magnetic order. Its competing phases and elements may have used any of our builds. Put on one zero, their energies agreed within 0.13 meV per atom in nine of ten, but about one magnetic run in fifty ended in another state."}, "notes": ["The moments are spins alone, and a site's is that within a sphere whose radius is about 0.4 of its atom's shortest bond.", "A label such as U1 counts that element's sites, in the structure's order.", "The values with spin–orbit coupling rest on a further run, with no atom moved and the spins started along c. All the others leave it out. A small change in an actinide's spin doesn't show that the coupling matters little.", "A partly filled 5f shell has several states in r²SCAN, and a calculation can end in one that is up to 0.1 eV per atom above the lowest, with another gap and another ranking of the magnetic orders.", "The moments on uranium are the spins alone, without the orbital moment, which opposes the spin and is usually as large or larger. The real moments on uranium, and their order, may be quite different, or they may vanish.", "r²SCAN puts the filled 5f levels of uranium too high and the empty ones too low, so the real gap may be much wider than r²SCAN's, as it was by 1.5 to 2 eV in our tests of three dioxides.", "With spin–orbit coupling a gap in r²SCAN+rVV10 is usually too narrow, so it needn't be nearer the real one than the gap without."], "caution": "Some of these results are doubtful; see the notes after them.", "structure": {"cell": {"a": 3.927, "c": 13.188}, "sites": [["U", "1a", 0, 0, 0], ["U", "1a", 0, 0, 0.4879], ["H", "1b", "1/3", "2/3", 0.4878], ["H", "1c", "2/3", "1/3", 0.9982], ["Br", "1b", "1/3", "2/3", 0.8497], ["Cl", "1b", "1/3", "2/3", 0.1349], ["Cl", "1c", "2/3", "1/3", 0.3524], ["Cl", "1c", "2/3", "1/3", 0.623]], "relaxed_in": "r²SCAN+rVV10", "starting_structure": "a calculated one from the Open Quantum Materials Database"}, "values": {"magnetic_order": "antiferromagnetic", "kind_of_order_is_decided_in_this_method": true, "net_moment_μB_per_formula_unit": 0.0, "site_moments_μB": {"U1": [2.28, -2.28], "U2": [2.3, -2.3]}, "with_spin_orbit": {"sizes_of_spin_moments_μB": {"U": 2.17}}, "without_it_on_the_same_k_points": {"sizes_of_spin_moments_μB": {"U": 2.29}}, "list_of_orders_from_another_structure_or_filling": [{"order": "the ground state's order (spins opposed in 2/3 of the U1–U1 pairs at 3.92 Å, 2/3 of the U2–U2 pairs at 3.92 Å, all of the U1–U2 pairs at 6.40 Å and all at 6.75 Å)", "energy_meV_per_magnetic_atom": -307}, {"order": "spins opposed in 2/3 of the U1–U1 pairs at 3.92 Å, 2/3 of the U2–U2 pairs at 3.92 Å, all of the U1–U2 pairs at 6.40 Å and none at 6.75 Å", "energy_meV_per_magnetic_atom": -306}, {"order": "spins opposed in 2/3 of the U1–U1 pairs at 3.92 Å, 2/3 of the U2–U2 pairs at 3.92 Å, none of the U1–U2 pairs at 6.40 Å and none at 6.75 Å", "energy_meV_per_magnetic_atom": -306}, {"order": "parallel spins", "energy_meV_per_magnetic_atom": 0}]}, "ground_state": {"method": "r²SCAN+rVV10", "program": "dft", "energy_above_hull_meV_per_atom": 15}, "notes_on_the_results": {"notes": ["By their coarse meshes of k-points, the list's energies can be several meV off.", "Spins are opposed in 2/3 of the U1–U1 pairs at 3.93 Å and in 2/3 of the U2–U2 pairs at 3.93 Å.", "This is the lowest state found from 16 collinear starts. The list's distances and energies, per U, are from rougher runs with fewer k-points, on the structure to which parallel spins first relaxed. With the full k-points, this state lies 10.9 meV per U below parallel spins. The list leaves out further states, from −306 up. In the list, the state at 0 is a metal.", "Parallel spins gain 155 meV per U on leaving the crystal's symmetry, under which the electrons share a degenerate level's orbitals equally. That comes from filling some of those orbitals rather than others, together with the distortion, and mostly from the filling if the atoms hardly move. The comparison of the orders allows for it.", "Spin–orbit coupling, which the search of orders leaves out, splits an f shell's levels by itself, so the real crystal may gain nothing by distorting.", "In its magnetic order, a distortion shifts atoms by up to 0.01 Å, which is averaged out in the structure that is given.", "The list is from before parallel spins gained 155 meV per U, so its differences hold much of that gain, and aren't couplings of the spins."]}}